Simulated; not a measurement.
{"formula": "AgNiSbS3", "space_group": "P2_12_12_1", "property": "point defect", "of": {"defect": "Sn on Sb's site"}, "method": {"name": "HSE06 supercell at one k-point, with the atoms held where r²SCAN left them after a search in PBEsol, and corrected for its size", "program": "VASP 6.6.1, with our DFT code for the band gap and the permittivities, and pydefect 0.10.1 for the correction"}, "notes": ["Charges from +1 to −1 were calculated, in a supercell of 96 atoms whose images lie 12.8 Å apart. There, at one mean-value k-point, away from Γ, VASP relaxed eight defect structures with PBEsol, and then, with r²SCAN, the best at each charge that the defect held. A relaxation stops, often at its first step in the second functional, once it is predicted to gain under 4 meV more in the first or 8 meV in the second, and that gain is counted. One that runs out of steps may have up to 50 meV left. The size correction (after Kumagai and Oba) uses a static permittivity of 15 to 21 by axis.", "Only the nearest neighbours are listed, so longer bonds may be left out.", "The remaining notes are on the crystal's structure and ground state.", "r²SCAN puts Cu's and Ag's filled d levels too high, so such a compound's gap is typically 0.6 to 1.1 eV too narrow, and can close."], "structure": {"cell": {"a": 5.075, "b": 7.727, "c": 13.024}, "sites": [["Ag", "4a", 0.0277, 0.1283, 0.4399], ["Ni", "4a", 0.018, 0.6125, 0.7445], ["Sb", "4a", -0.0054, 0.1524, 0.1333], ["S", "4a", 0.1638, 0.1246, 0.911], ["S", "4a", 0.1952, 0.3563, 0.7097], ["S", "4a", 0.2126, 0.6047, 0.8942]], "relaxed_in": "r²SCAN", "starting_structure": "a calculated one from the Open Quantum Materials Database"}, "values": {"host_band_gap_eV": 1.72, "stable_charges": [0, -1], "transition_levels": [{"charges": "0/-1", "above_valence_band_eV": 0.56, "below_conduction_band_eV": 1.16}]}, "ground_state": {"method": "r²SCAN", "program": "our DFT code", "energy_above_hull_meV_per_atom": 33, "magnetic_order": "none"}, "notes_on_the_results": {"notes": ["VASP then ran HSE06 on three of the defect's structures and on the perfect cell, with the atoms held. Those are the states that were stable in r²SCAN or might become so, and the hybrid hasn't tested any other charge. The valence-band top is the perfect cell's highest level, moved by r²SCAN's step from its k-point to the true top, and the gap of 1.7 eV is HSE06's by our DFT code. These values leave out spin–orbit coupling, which narrows the ground state's gap by 0.02 eV.", "As the Fermi level rises through the gap, the defect's charge goes from 0 to −1. (0/−1) lies 0.56 eV above the valence-band top and 1.16 eV below the conduction-band bottom. No positive state was found to be stable in the gap.", "Counting from the valence-band top, the study from r²SCAN's energies, in the same gap, has (0/−1) at 0.82 eV.", "At a charge of −1, it has 4 S at 2.56 to 3.09 Å, where Sb had 4 S at 2.47 to 3.03 Å. At a charge of 0, with one unpaired electron and 46% of the atoms' spin on one Ni and one Sn, it has 4 S at 2.52 to 3.05 Å, where Sb had 4 S at 2.47 to 3.03 Å."], "on_the_method": {"known_error": "Twenty donors' levels were 0.13 eV from measured ones on average, but the eight deeper than 0.1 eV were 0.3 off and the worst 1.2."}}, "run_times": {"this_property": ["Our DFT code, r²SCAN single point (24 atoms, 24 k-points): 36 s on 4 vCPUs (Intel Xeon).", "Our DFT code, HSE06 single point with band energies (24 atoms, 30 k-points, bands at 7 k-points): 3.8 min on 32 vCPUs (AMD EPYC).", "Our DFT code, r²SCAN single point with band energies (24 atoms, 48 k-points, bands at 4 k-points): 69 s on 4 vCPUs (Intel Xeon).", "Our DFT code, r²SCAN DFPT Γ-point phonons, permittivity and Born charges with their ground state (24 atoms, 80 k-points, further k-points of its own for the field's response): 9.6 min on 16 vCPUs (Intel Xeon).", "pydefect, finite-size charge corrections, 17 runs: 2 to 5 s each on 4 vCPUs, summing to 47 s.", "Its runs, timed or not, include those on the perfect crystal, and the semilocal search for the defect's structures."]}}